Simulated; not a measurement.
{"formula": "Ba2PtAl2", "space_group": "R-3m", "property": "relaxed structure and formation energy", "method": {"name": "r²SCAN", "program": "dft", "known_error": "On alloys and other crystals with few anions or none in our tests, it missed measured formation enthalpies by 0.05 eV per atom and volumes by 1.5% on average. Its competing phases and elements may have used any of our builds. Put on one zero, their energies agreed within 0.13 meV per atom in nine of ten, but about one magnetic run in fifty ended in another state."}, "notes": ["In our tests the cohesive energies of 22 transition metals missed by 0.4 eV per atom on average, and a compound carries its elements' errors in proportion.", "The states at the Fermi level are averaged over about 0.1 eV.", "Our list of phases has no other structure of this formula, so none was compared."], "structure": {"cell": {"a": 4.328, "c": 30.791}, "sites": [["Ba", "6c", 0, 0, 0.4294], ["Pt", "3a", 0, 0, 0], ["Al", "6c", 0, 0, 0.315]], "relaxed_in": "r²SCAN", "before_relaxation": {"source": "a calculated one from the Alexandria database", "space_group": "R-3m", "cell": {"a": 4.322, "c": 31.065}, "sites": [["Ba", "6c", 0, 0, 0.4297], ["Pt", "3a", 0, 0, 0], ["Al", "6c", 0, 0, 0.313]]}}, "values": {"formation_energy_eV_per_atom": -0.663, "energy_above_hull_meV_per_atom": null, "cohesive_energy_eV_per_atom": 4.05, "band_gap_eV": 0.0, "states_at_fermi_level_per_eV_per_atom": 0.59, "unenhanced_sommerfeld_coefficient_mJ_per_K2_per_mol_of_atoms": 1.4, "density_g_per_cm3": 5.22, "volume_Å3_per_atom": 33.29, "magnetic_order": "antiferromagnetic", "kind_of_order_is_decided_in_this_method": true, "net_moment_μB_per_formula_unit": 0.0, "formation_energy_with_spin_orbit_eV_per_atom": -0.656, "band_gap_with_spin_orbit_eV": 0.0, "states_at_fermi_level_with_spin_orbit_per_eV_per_atom": 0.61, "dimensions_of_bonding": 3, "is_polar": false, "nearest_neighbours_Å": {"Pt–Al": 2.56, "Ba–Al": 3.46}, "neighbours": {"Ba": "4 Al (3 at 3.46 and 1 at 3.52 Å), 3 Pt at 3.87 Å and 7 Ba (6 at 4.33 and 1 at 4.35 Å)", "Pt": "6 Al at 2.56 Å", "Al": "3 Pt at 2.56 Å, 3 Al at 2.74 Å and 4 Ba (3 at 3.46 and 1 at 3.52 Å)"}, "lowest_mixture_of_other_formulas": [{"formula": "BaPtAl2", "space_group": "Cmcm", "share_of_atoms": 0.8, "formation_energy_eV_per_atom": -0.858, "structure_is_by_analogy": true}, {"formula": "Ba", "share_of_atoms": 0.2}], "energy_above_that_mixture_meV_per_atom": null}, "notes_on_the_results": {"notes": ["DFT reaches this structure both by itself and after a learned potential has taken the relaxation's first steps. No distortion of lower symmetry was looked for, except any that an order of spins or orbitals brings, so the crystal may be unstable against one.", "The values with spin–orbit coupling rest on a further run, with no atom moved and the spins started along c. All the others leave it out. The coupling's change in the states at the Fermi level is only rough, above all near a band's edge, since its tetrahedra aren't corrected for the bands' curvature.", "The hull is built from a list of measured and predicted phases of these elements, in the same method. Most of those were relaxed by a learned potential and then loosely by DFT, which in a few left the potential's cell as it was. Unlike the crystal, the competing phases and elements weren't searched for opposed orders of spins that no one atom holds, which could lower some of them.", "The formation energy is relative to bcc Ba, fcc Pt and fcc Al. The magnetic state that is counted for Ba may not be the lowest in this method, and a lower one would raise the formation energy.", "Each spin is spread over several atoms or lies between them. The spin density's absolute value adds up to 1.50 μB per formula unit, and the moments within atomic spheres, without their signs, to 0.45. The state that counts as parallel spins has a net moment of 1.01 μB per formula unit, though part of that state's own spin density is opposed, so that its absolute value adds up to 1.41. DFT often gives a metal weak moments that the real one lacks, so this one's may not be real.", "In a separate calculation of its elastic constants at 0 K, a strain lowered the structure's energy, so it came out mechanically unstable. These values are for it undistorted. That separate calculation had parallel spins, on the nearly identical structure to which they relax."]}, "run_times": {"relaxation_and_ground_state": ["The learned potential PET-MAD, first guess at the structure, which DFT may not use (5 atoms): 10 s on 4 vCPUs (Intel Xeon).", "r²SCAN single point, 11 runs: from 10 s (5 atoms, 242 k-points, light settings) to 49 s (10 atoms, 121 k-points, spin-polarised, light settings) on 4 vCPUs (Intel Xeon), summing to 4.4 min.", "r²SCAN single point, 2 runs (10 atoms, 128 k-points, spin-polarised, light settings): 13 to 16 s each on 16 vCPUs (AMD EPYC).", "r²SCAN relaxation (5 atoms, 338 k-points, spin-polarised, 5 steps): 10 s on 16 vCPUs (AMD EPYC).", "r²SCAN relaxation, 2 runs (5 atoms, 5 steps): 26 s (100 k-points, spin-polarised) and 28 s (338 k-points) on 4 vCPUs (Intel Xeon).", "r²SCAN single point, 17 runs (spin-polarised): from 5 s (5 atoms, 100 k-points, light settings) to 2.2 min (10 atoms, 675 k-points) on 4 vCPUs (Intel Xeon), summing to 8.8 min.", "r²SCAN single point with band energies (10 atoms, 361 k-points, bands at 88 k-points, spin-polarised): 2.1 min on 4 vCPUs (Intel Xeon).", "r²SCAN single point with density of states (10 atoms, 64 k-points, 512-point k-mesh for the density of states, spin-polarised): 42 s on 4 vCPUs (Intel Xeon).", "r²SCAN+SOC single point with density of states (10 atoms, 64 k-points, 512-point k-mesh for the density of states): 8.1 min on 4 vCPUs (Intel Xeon).", "Together these used 1.9 vCPU-hours."]}}